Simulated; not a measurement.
{"formula": "BaCa4Co2N4", "space_group": "P4/ncc", "property": "electric field gradients and quadrupole couplings", "method": {"name": "r²SCAN", "program": "dft", "known_error": "In our tests on 74 crystals, none a known magnet or with a U, 83 quadrupole couplings lay typically 10% from the measured ones, but small ones can be far off, and in four salts with nearly degenerate d orbitals Fe's Mössbauer splittings were mostly 1.6 to 3 times too large."}, "notes": ["The gradients are for atoms at rest. Vzz is the tensor's principal value of largest size. A coupling is the size of eQVzz/h, for the isotope's tabulated quadrupole moment Q (Stone, IAEA, INDC(NDS)-0833, 2021).", "The gradients are those of the magnetic state, whose order, uneven filling of the orbitals or slight distortion can give a site a gradient or an asymmetry that the structure's symmetry forbids. Where it makes a site's atoms differ, the largest is given. An NQR line leaves out the hyperfine field of that order, which would split it.", "The remaining notes are on the crystal's structure and ground state.", "r²SCAN can choose the wrong magnetic order, or give one to a crystal that really has none."], "caution": "The crystal's structure or ground state is in some doubt; see the notes after the results.", "values": {"sites": {"Ba": {"Vzz_1e21_V_per_m2": 26.0, "asymmetry": 0.0, "isotope": "137Ba", "quadrupole_coupling_size_MHz": 149, "highest_NQR_line_MHz": 74.3}, "Ca": {"Vzz_1e21_V_per_m2": -3.48, "asymmetry": 0.71, "isotope": "43Ca", "quadrupole_coupling_size_MHz": 3.43, "highest_NQR_line_MHz": 0.695}, "Co": {"Vzz_1e21_V_per_m2": -4.13, "asymmetry": 0.61, "Vzz_axis": "towards a neighbouring N", "isotope": "59Co", "quadrupole_coupling_size_MHz": 42.0, "highest_NQR_line_MHz": 8.65}, "N": {"Vzz_1e21_V_per_m2": 2.09, "asymmetry": 0.8, "isotope": "14N", "quadrupole_coupling_size_MHz": 1.03, "highest_NQR_line_MHz": 0.981}}}, "structure": {"origin_choice": 2, "cell": {"a": 8.317, "c": 12.102}, "sites": [["Ba", "4c", 0.25, 0.25, 0.156], ["Ca", "16g", 0.0844, 0.6302, 0.0944], ["Co", "8f", 0.0931, 0.9069, 0.25], ["N", "16g", 0.069, 0.6257, 0.8951]], "relaxed_in": "r²SCAN", "starting_structure": "a measured one from the Crystallography Open Database"}, "ground_state": {"method": "r²SCAN", "program": "dft", "energy_above_hull_meV_per_atom": 0, "magnetic_order": "antiferromagnetic"}, "notes_on_the_results": {"notes": ["By Löwdin's projections, Co's d orbitals hold 7.61 electrons, and dxy + dx²−y² − (dxz + dyz)/2 − dz² is +0.90, with z along the axis of Vzz. These counts move charge from anions to cations, so they compare only between sites with like neighbours, and to about 0.03 electron. A positive imbalance makes Vzz more positive, but uneven p orbitals, which aren't counted, often outweigh it.", "The remaining notes are on the crystal's structure and ground state.", "Without a U, the gap in r²SCAN of a compound with moments on an open d shell can be several times too narrow."]}, "run_times": {"this_property": ["r²SCAN single point with electric field gradients (88 atoms, 32 k-points, spin-polarised): 7.0 min on 16 vCPUs (AMD EPYC).", "r²SCAN single point (88 atoms, 32 k-points, spin-polarised): 10 min on 16 vCPUs (AMD EPYC).", "Together these used 4.6 vCPU-hours."]}}